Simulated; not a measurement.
{"material": "amorphous Sc₀.₇Hf₀.₃O₁.₆₅ on GaN", "family": "amorphous insulators on GaN and silicon carbide", "design": {"channel": "GaN", "host": "Sc", "guest": "Hf", "share": 0.3, "nitrogen": 0}, "what": "one periodic stack of amorphous Sc₀.₇Hf₀.₃O₁.₆₅ and GaN(0001), with two interfaces", "formula": "Ga120Hf12Sc28H18N120O75", "method": "Quenched from the melt with the learned potential PET-MAD, and partly relaxed in r²SCAN with the channel's inner planes held. The barriers use this stack's line-up, HSE06 edges for the channel, and dielectric-dependent PBE0 edges for the vibrating glass. The channel is two mirrored halves, whose backs are capped with hydrogen and face each other across a gap.", "check_against_measurements": {"summary": "Barriers for holes were compared with 18 photoemission values from three groups, mostly of simple oxides on GaN. A change of insulator within one group's values was 0.63 eV off, against 1.03 eV for predicting no change, but among the metal oxides alone it was hardly better than predicting no change. Barriers for electrons failed the same check (1.6 eV off, no better than no change), and oxynitrides, the interface's own dipole and the other properties are unchecked.", "properties": {"barrier for holes": {"bar": "missed, with an error in a change of 0.63 eV, where 0.5 was allowed and predicting no change gives 1.03", "least_change_taken_as_resolved": "0.65 eV"}}, "failed": {"barrier for electrons": "an error in a change of 1.63 eV, against a bar of 0.50 and 1.60 for predicting no change"}}, "known_limit": "Against 12 measured cases on GaN and SiC, ten of this method's conduction edges were within about 0.8 eV, as often high as low. MgO's was about 3 eV too low, and that of an oxide of Al and Ti 1.5 eV too high. So a change in the barrier for electrons between insulators was no better than predicting none.", "caveats": ["By our own rule, a cell is partly crystallised if its cations' strongest Bragg peak is over half a perfect crystal's. Glassy ones have 0.15 to 0.4 of it, and some lie between.", "The hybrid's gaps of these glasses can miss those of real films by about 2 eV either way. Silica's is 9.9 eV against a measured 8.9 (Afanas'ev and Stesmans, 2000), and MgO's barriers on GaN are 2.3 eV for holes and 0.1 for electrons, against a measured 1.2 and 2.8 (Supardan and colleagues, 2019)."], "quench_ps": 13.8, "partly_crystallised": false, "strongest_bragg_peak_of_the_cations": 0.323, "barriers_ev": {"electrons": 1.087, "holes": 1.725}, "r2scan_gap_at_one_k_point_ev": 2.4, "largest_force_left_ev_angstrom": 0.105, "structure_from_learned_potential": {"lattice_angstrom": [[9.567, 5.524, 0.0], [-9.567, 5.524, 0.0], [0.0, 0.0, 44.321]], "sites_fractional": [["Ga", 0.0045, 0.4989, 0.6337], ["Ga", 0.1634, 0.8301, 0.633], ["Ga", 0.0006, 0.0009, 0.6317], ["Ga", 0.1681, 0.3314, 0.6344], ["Ga", 0.3353, 0.6682, 0.6342], ["Ga", 0.3341, 0.1655, 0.632], ["Ga", 0.4963, 0.4964, 0.6302], ["Ga", 0.6678, 0.8292, 0.6322], ["Ga", 0.5031, 0.0011, 0.632], ["Ga", 0.671, 0.335, 0.6348], ["Ga", 0.8308, 0.663, 0.6318], ["Ga", 0.8354, 0.1696, 0.6347], ["N", 0.1686, 0.667, 0.6189], ["N", 0.3327, 0.9968, 0.6188], ["N", 0.1683, 0.1663, 0.6179], ["N", 0.3301, 0.5001, 0.6187], ["N", 0.5019, 0.8331, 0.6185], ["N", 0.5032, 0.3313, 0.6184], ["N", 0.6649, 0.6632, 0.6173], ["N", 0.8316, 0.0003, 0.6191], ["N", 0.6691, 0.1679, 0.6191], ["N", 0.8378, 0.5003, 0.6187], ["N", 0.9982, 0.8317, 0.6183], ["N", 0.003, 0.3322, 0.6187], ["Ga", 0.1669, 0.6665, 0.5749], ["Ga", 0.3331, 0.9994, 0.5746], ["Ga", 0.1671, 0.1672, 0.5743], ["Ga", 0.3319, 0.4999, 0.5746], ["Ga", 0.4999, 0.8329, 0.5746], ["Ga", 0.5011, 0.3327, 0.5744], ["Ga", 0.6667, 0.6665, 0.5737], ["Ga", 0.8329, 0.0006, 0.5748], ["Ga", 0.6676, 0.1673, 0.575], ["Ga", 0.834, 0.4997, 0.5748], ["Ga", 0.9999, 0.8331, 0.5744], ["Ga", 0.0005, 0.3331, 0.5749], ["N", 0.0, 0.5, 0.56], ["N", 0.1667, 0.8333, 0.56], ["N", 0.0, 0.0, 0.56], ["N", 0.1667, 0.3333, 0.56], ["N", 0.3333, 0.6667, 0.56], ["N", 0.3333, 0.1667, 0.56], ["N", 0.5, 0.5, 0.56], ["N", 0.6667, 0.8333, 0.56], ["N", 0.5, 0.0, 0.56], ["N", 0.6667, 0.3333, 0.56], ["N", 0.8333, 0.6667, 0.56], ["N", 0.8333, 0.1667, 0.56], ["Ga", 0.0, 0.5, 0.5159], ["Ga", 0.1667, 0.8333, 0.5159], ["Ga", 0.0, 0.0, 0.5159], ["Ga", 0.1667, 0.3333, 0.5159], ["Ga", 0.3333, 0.6667, 0.5159], ["Ga", 0.3333, 0.1667, 0.5159], ["Ga", 0.5, 0.5, 0.5159], ["Ga", 0.6667, 0.8333, 0.5159], ["Ga", 0.5, 0.0, 0.5159], ["Ga", 0.6667, 0.3333, 0.5159], ["Ga", 0.8333, 0.6667, 0.5159], ["Ga", 0.8333, 0.1667, 0.5159], ["N", 0.1667, 0.6667, 0.5014], ["N", 0.3333, 1.0, 0.5014], ["N", 0.1667, 0.1667, 0.5014], ["N", 0.3333, 0.5, 0.5014], ["N", 0.5, 0.8333, 0.5014], ["N", 0.5, 0.3333, 0.5014], ["N", 0.6667, 0.6667, 0.5014], ["N", 0.8333, 1.0, 0.5014], ["N", 0.6667, 0.1667, 0.5014], ["N", 0.8333, 0.5, 0.5014], ["N", 0.0, 0.8333, 0.5014], ["N", 1.0, 0.3333, 0.5014], ["Ga", 0.1667, 0.6667, 0.4573], ["Ga", 0.3333, 1.0, 0.4573], ["Ga", 0.1667, 0.1667, 0.4573], ["Ga", 0.3333, 0.5, 0.4573], ["Ga", 0.5, 0.8333, 0.4573], ["Ga", 0.5, 0.3333, 0.4573], ["Ga", 0.6667, 0.6667, 0.4573], ["Ga", 0.8333, 1.0, 0.4573], ["Ga", 0.6667, 0.1667, 0.4573], ["Ga", 0.8333, 0.5, 0.4573], ["Ga", 0.0, 0.8333, 0.4573], ["Ga", 1.0, 0.3333, 0.4573], ["N", 0.0, 0.5, 0.4428], ["N", 0.1667, 0.8333, 0.4428], ["N", 0.0, 0.0, 0.4428], ["N", 0.1667, 0.3333, 0.4428], ["N", 0.3333, 0.6667, 0.4428], ["N", 0.3333, 0.1667, 0.4428], ["N", 0.5, 0.5, 0.4428], ["N", 0.6667, 0.8333, 0.4428], ["N", 0.5, 0.0, 0.4428], ["N", 0.6667, 0.3333, 0.4428], ["N", 0.8333, 0.6667, 0.4428], ["N", 0.8333, 0.1667, 0.4428], ["Ga", 0.0, 0.5, 0.3987], ["Ga", 0.1667, 0.8333, 0.3987], ["Ga", 0.0, 0.0, 0.3987], ["Ga", 0.1667, 0.3333, 0.3987], ["Ga", 0.3333, 0.6667, 0.3987], ["Ga", 0.3333, 0.1667, 0.3987], ["Ga", 0.5, 0.5, 0.3987], ["Ga", 0.6667, 0.8333, 0.3987], ["Ga", 0.5, 0.0, 0.3987], ["Ga", 0.6667, 0.3333, 0.3987], ["Ga", 0.8333, 0.6667, 0.3987], ["Ga", 0.8333, 0.1667, 0.3987], ["N", 0.1667, 0.6667, 0.3842], ["N", 0.3333, 1.0, 0.3842], ["N", 0.1667, 0.1667, 0.3842], ["N", 0.3333, 0.5, 0.3842], ["N", 0.5, 0.8333, 0.3842], ["N", 0.5, 0.3333, 0.3842], ["N", 0.6667, 0.6667, 0.3842], ["N", 0.8333, 1.0, 0.3842], ["N", 0.6667, 0.1667, 0.3842], ["N", 0.8333, 0.5, 0.3842], ["N", 0.0, 0.8333, 0.3842], ["N", 1.0, 0.3333, 0.3842], ["H", 0.3333, 1.0, 0.3612], ["H", 0.1667, 0.1667, 0.3612], ["H", 0.3333, 0.5, 0.3612], ["H", 0.5, 0.8333, 0.3612], ["H", 0.6667, 0.6667, 0.3612], ["H", 0.6667, 0.1667, 0.3612], ["H", 0.8333, 0.5, 0.3612], ["H", 0.0, 0.8333, 0.3612], ["H", 1.0, 0.3333, 0.3612], ["Ga", 0.0008, 0.4971, 0.9988], ["Ga", 0.161, 0.8292, 0.0018], ["Ga", 0.9988, 0.997, 0.0004], ["Ga", 0.1635, 0.3268, 0.002], ["Ga", 0.3293, 0.6608, 0.0004], ["Ga", 0.3332, 0.1625, 0.0002], ["Ga", 0.4962, 0.4971, 0.9983], ["Ga", 0.6674, 0.8292, 0.002], ["Ga", 0.4978, 0.9951, 0.9993], ["Ga", 0.6627, 0.3287, 0.9977], ["Ga", 0.8266, 0.6621, 0.9991], ["Ga", 0.8309, 0.1655, 0.998], ["N", 0.1631, 0.6624, 0.015], ["N", 0.3325, 0.9956, 0.0144], ["N", 0.167, 0.1617, 0.0153], ["N", 0.3309, 0.4959, 0.0147], ["N", 0.4977, 0.8292, 0.0139], ["N", 0.4993, 0.3319, 0.0134], ["N", 0.6623, 0.661, 0.0152], ["N", 0.8333, 0.001, 0.0141], ["N", 0.663, 0.1628, 0.0136], ["N", 0.831, 0.4957, 0.0124], ["N", 0.9933, 0.8278, 0.015], ["N", 0.996, 0.3288, 0.0144], ["Ga", 0.1659, 0.6656, 0.0587], ["Ga", 0.3338, 0.9998, 0.0585], ["Ga", 0.167, 0.1658, 0.0589], ["Ga", 0.3339, 0.4998, 0.0585], ["Ga", 0.4995, 0.8331, 0.0584], ["Ga", 0.5005, 0.3338, 0.0578], ["Ga", 0.6662, 0.6654, 0.0587], ["Ga", 0.8339, 0.0012, 0.0583], ["Ga", 0.6665, 0.1665, 0.0578], ["Ga", 0.8331, 0.4994, 0.0574], ["Ga", 0.9987, 0.8325, 0.0587], ["Ga", 0.999, 0.3327, 0.0583], ["N", 0.0, 0.5, 0.073], ["N", 0.1667, 0.8333, 0.073], ["N", 0.0, 0.0, 0.073], ["N", 0.1667, 0.3333, 0.073], ["N", 0.3333, 0.6667, 0.073], ["N", 0.3333, 0.1667, 0.073], ["N", 0.5, 0.5, 0.073], ["N", 0.6667, 0.8333, 0.073], ["N", 0.5, 0.0, 0.073], ["N", 0.6667, 0.3333, 0.073], ["N", 0.8333, 0.6667, 0.073], ["N", 0.8333, 0.1667, 0.073], ["Ga", 0.0, 0.5, 0.1172], ["Ga", 0.1667, 0.8333, 0.1172], ["Ga", 0.0, 0.0, 0.1172], ["Ga", 0.1667, 0.3333, 0.1172], ["Ga", 0.3333, 0.6667, 0.1172], ["Ga", 0.3333, 0.1667, 0.1172], ["Ga", 0.5, 0.5, 0.1172], ["Ga", 0.6667, 0.8333, 0.1172], ["Ga", 0.5, 0.0, 0.1172], ["Ga", 0.6667, 0.3333, 0.1172], ["Ga", 0.8333, 0.6667, 0.1172], ["Ga", 0.8333, 0.1667, 0.1172], ["N", 0.1667, 0.6667, 0.1316], ["N", 0.3333, 1.0, 0.1316], ["N", 0.1667, 0.1667, 0.1316], ["N", 0.3333, 0.5, 0.1316], ["N", 0.5, 0.8333, 0.1316], ["N", 0.5, 0.3333, 0.1316], ["N", 0.6667, 0.6667, 0.1316], ["N", 0.8333, 1.0, 0.1316], ["N", 0.6667, 0.1667, 0.1316], ["N", 0.8333, 0.5, 0.1316], ["N", 0.0, 0.8333, 0.1316], ["N", 1.0, 0.3333, 0.1316], ["Ga", 0.1667, 0.6667, 0.1758], ["Ga", 0.3333, 1.0, 0.1758], ["Ga", 0.1667, 0.1667, 0.1758], ["Ga", 0.3333, 0.5, 0.1758], ["Ga", 0.5, 0.8333, 0.1758], ["Ga", 0.5, 0.3333, 0.1758], ["Ga", 0.6667, 0.6667, 0.1758], ["Ga", 0.8333, 1.0, 0.1758], ["Ga", 0.6667, 0.1667, 0.1758], ["Ga", 0.8333, 0.5, 0.1758], ["Ga", 0.0, 0.8333, 0.1758], ["Ga", 1.0, 0.3333, 0.1758], ["N", 0.0, 0.5, 0.1902], ["N", 0.1667, 0.8333, 0.1902], ["N", 0.0, 0.0, 0.1902], ["N", 0.1667, 0.3333, 0.1902], ["N", 0.3333, 0.6667, 0.1902], ["N", 0.3333, 0.1667, 0.1902], ["N", 0.5, 0.5, 0.1902], ["N", 0.6667, 0.8333, 0.1902], ["N", 0.5, 0.0, 0.1902], ["N", 0.6667, 0.3333, 0.1902], ["N", 0.8333, 0.6667, 0.1902], ["N", 0.8333, 0.1667, 0.1902], ["Ga", 0.0, 0.5, 0.2344], ["Ga", 0.1667, 0.8333, 0.2344], ["Ga", 0.0, 0.0, 0.2344], ["Ga", 0.1667, 0.3333, 0.2344], ["Ga", 0.3333, 0.6667, 0.2344], ["Ga", 0.3333, 0.1667, 0.2344], ["Ga", 0.5, 0.5, 0.2344], ["Ga", 0.6667, 0.8333, 0.2344], ["Ga", 0.5, 0.0, 0.2344], ["Ga", 0.6667, 0.3333, 0.2344], ["Ga", 0.8333, 0.6667, 0.2344], ["Ga", 0.8333, 0.1667, 0.2344], ["N", 0.1667, 0.6667, 0.2488], ["N", 0.3333, 1.0, 0.2488], ["N", 0.1667, 0.1667, 0.2488], ["N", 0.3333, 0.5, 0.2488], ["N", 0.5, 0.8333, 0.2488], ["N", 0.5, 0.3333, 0.2488], ["N", 0.6667, 0.6667, 0.2488], ["N", 0.8333, 1.0, 0.2488], ["N", 0.6667, 0.1667, 0.2488], ["N", 0.8333, 0.5, 0.2488], ["N", 0.0, 0.8333, 0.2488], ["N", 1.0, 0.3333, 0.2488], ["H", 0.3333, 1.0, 0.2719], ["H", 0.1667, 0.1667, 0.2719], ["H", 0.3333, 0.5, 0.2719], ["H", 0.5, 0.8333, 0.2719], ["H", 0.6667, 0.6667, 0.2719], ["H", 0.6667, 0.1667, 0.2719], ["H", 0.8333, 0.5, 0.2719], ["H", 0.0, 0.8333, 0.2719], ["H", 1.0, 0.3333, 0.2719], ["Sc", 0.9864, 0.8266, 0.9353], ["Sc", 0.493, 0.1531, 0.9321], ["O", 0.7116, 0.3533, 0.675], ["O", 0.1508, 0.8317, 0.6753], ["Sc", 0.1765, 0.4695, 0.9351], ["O", 0.483, 0.4837, 0.6717], ["O", 0.6573, 0.3086, 0.9556], ["O", 0.9439, 0.2624, 0.7304], ["Sc", 0.6741, 0.9766, 0.9358], ["Sc", 0.1175, 0.3644, 0.7579], ["Sc", 0.4429, 0.8127, 0.8783], ["O", 0.5876, 0.499, 0.8959], ["Sc", 0.7708, 0.1685, 0.7614], ["Hf", 0.224, 0.9712, 0.8802], ["Sc", 0.3962, 0.9505, 0.7635], ["O", 0.2287, 0.3423, 0.9041], ["O", 0.3483, 0.0969, 0.7333], ["O", 0.5758, 0.0533, 0.7893], ["Sc", 0.9733, 0.8367, 0.6964], ["O", 0.8246, 0.0284, 0.7835], ["O", 0.4638, 0.2364, 0.7898], ["O", 0.0822, 0.0137, 0.903], ["O", 0.5835, 0.9983, 0.85], ["O", 0.7453, 0.303, 0.8387], ["Hf", 0.7649, 0.8754, 0.7493], ["O", 0.3543, 0.1733, 0.8998], ["O", 0.0142, 0.3893, 0.8996], ["O", 0.8708, 0.5143, 0.8996], ["O", 0.0289, 0.4964, 0.6751], ["O", 0.3038, 0.6515, 0.9591], ["O", 0.0083, 0.4757, 0.9569], ["O", 0.1971, 0.2439, 0.7337], ["Sc", 0.9589, 0.6811, 0.756], ["O", 0.8039, 0.7196, 0.7308], ["O", 0.2497, 0.6457, 0.9016], ["O", 0.3917, 0.7703, 0.7842], ["O", 0.8612, 0.1963, 0.6761], ["O", 0.1409, 0.1455, 0.7922], ["O", 0.3413, 0.1591, 0.9581], ["Sc", 0.6005, 0.376, 0.7602], ["O", 0.9506, 0.1499, 0.8482], ["Sc", 0.356, 0.3346, 0.8067], ["Hf", 0.9, 0.4636, 0.8108], ["Hf", 0.3961, 0.3545, 0.8819], ["O", 0.9647, 0.9979, 0.7318], ["O", 0.5105, 0.3242, 0.8485], ["O", 0.9309, 0.3353, 0.7858], ["Sc", 0.513, 0.1522, 0.8248], ["O", 0.264, 0.4705, 0.7923], ["O", 0.4917, 0.9837, 0.9555], ["Sc", 0.1804, 0.1655, 0.9368], ["Sc", 0.8876, 0.9372, 0.8791], ["O", 0.7706, 0.8593, 0.8364], ["O", 0.6792, 0.9834, 0.7309], ["Sc", 0.4333, 0.6143, 0.766], ["O", 0.346, 0.6929, 0.676], ["O", 0.5307, 0.4408, 0.7258], ["O", 0.3214, 0.0285, 0.8401], ["O", 0.5013, 0.9958, 0.6745], ["Sc", 0.7324, 0.6653, 0.8085], ["Sc", 0.8376, 0.3465, 0.9324], ["Hf", 0.9529, 0.0163, 0.8146], ["Sc", 0.7559, 0.1496, 0.8678], ["O", 0.5542, 0.7806, 0.9088], ["O", 0.1621, 0.3137, 0.9606], ["O", 0.3837, 0.948, 0.9014], ["O", 0.8136, 0.6764, 0.9576], ["O", 0.9933, 0.9995, 0.6732], ["O", 0.179, 0.3057, 0.6755], ["O", 0.7086, 0.2884, 0.7396], ["Sc", 0.1012, 0.3319, 0.8659], ["O", 0.4278, 0.7164, 0.8396], ["O", 0.8137, 0.6699, 0.6736], ["O", 0.359, 0.8469, 0.7233], ["O", 0.341, 0.1604, 0.6738], ["O", 0.5579, 0.7124, 0.7274], ["O", 0.8219, 0.7785, 0.9051], ["Sc", 0.5831, 0.8784, 0.8131], ["O", 0.6357, 0.7613, 0.7842], ["O", 0.9275, 0.8299, 0.79], ["O", 0.787, 0.5232, 0.7815], ["O", 0.0224, 0.0012, 0.9593], ["Hf", 0.854, 0.3613, 0.7022], ["O", 0.5051, 0.5204, 0.9573], ["Sc", 0.3477, 0.3147, 0.699], ["O", 0.0638, 0.4836, 0.8426], ["Hf", 0.1625, 0.0505, 0.7528], ["O", 0.6723, 0.2385, 0.8976], ["O", 0.6465, 0.7972, 0.6741], ["O", 0.2812, 0.356, 0.8467], ["Hf", 0.7067, 0.4287, 0.8717], ["O", 0.1859, 0.7564, 0.8495], ["Hf", 0.5229, 0.8515, 0.6989], ["Sc", 0.2475, 0.6367, 0.8163], ["O", 0.2331, 0.9459, 0.7821], ["O", 0.5265, 0.5022, 0.7898], ["Hf", 0.6441, 0.6693, 0.9315], ["O", 0.105, 0.7835, 0.9036], ["O", 0.7932, 0.0404, 0.8981], ["O", 0.8078, 0.1638, 0.9559], ["O", 0.0943, 0.8562, 0.732], ["Hf", 0.0685, 0.6023, 0.8821], ["Sc", 0.2871, 0.8022, 0.9366], ["Sc", 0.1251, 0.8506, 0.8178], ["O", 0.9758, 0.5549, 0.7269], ["Hf", 0.6373, 0.6172, 0.6989], ["O", 0.048, 0.9415, 0.8466], ["Sc", 0.0073, 0.1635, 0.6991], ["Sc", 0.1769, 0.6325, 0.7056], ["O", 0.0654, 0.6519, 0.7951], ["Sc", 0.3284, 0.9905, 0.695], ["O", 0.6828, 0.8343, 0.9603], ["O", 0.2414, 0.5368, 0.7355], ["O", 0.1503, 0.8241, 0.9604], ["O", 0.815, 0.5744, 0.8399]]}, "structure_after_r2scan": {"lattice_angstrom": [[9.567, 5.524, 0.0], [-9.567, 5.524, 0.0], [0.0, 0.0, 44.321]], "sites_fractional": [["Ga", 0.0064, 0.5015, 0.6337], ["Ga", 0.1648, 0.8326, 0.6331], ["Ga", 0.0021, 0.0036, 0.6319], ["Ga", 0.1694, 0.3336, 0.6343], ["Ga", 0.3368, 0.6706, 0.6344], ["Ga", 0.3356, 0.1686, 0.6322], ["Ga", 0.4983, 0.4991, 0.6305], ["Ga", 0.669, 0.8321, 0.6323], ["Ga", 0.5041, 0.0037, 0.6319], ["Ga", 0.6731, 0.338, 0.6349], ["Ga", 0.8323, 0.6656, 0.6321], ["Ga", 0.8369, 0.1725, 0.6347], ["N", 0.1705, 0.6697, 0.6191], ["N", 0.3338, 0.9996, 0.6189], ["N", 0.1697, 0.1686, 0.618], ["N", 0.332, 0.5025, 0.6189], ["N", 0.5032, 0.8355, 0.6187], ["N", 0.5048, 0.334, 0.6186], ["N", 0.6667, 0.6659, 0.6175], ["N", 0.8332, 0.0029, 0.6193], ["N", 0.6705, 0.1706, 0.6192], ["N", 0.8397, 0.5032, 0.6188], ["N", 0.9996, 0.8343, 0.6186], ["N", 0.0044, 0.3348, 0.6188], ["Ga", 0.1671, 0.6668, 0.5749], ["Ga", 0.3332, 0.9997, 0.5746], ["Ga", 0.1672, 0.1675, 0.5743], ["Ga", 0.3321, 0.5003, 0.5747], ["Ga", 0.5, 0.8332, 0.5746], ["Ga", 0.5013, 0.3331, 0.5745], ["Ga", 0.6669, 0.6668, 0.5739], ["Ga", 0.8331, 0.001, 0.5749], ["Ga", 0.6678, 0.1678, 0.575], ["Ga", 0.8343, 0.5002, 0.5749], ["Ga", 1.0, 0.8334, 0.5745], ["Ga", 0.0008, 0.3335, 0.575], ["N", 0.0, 0.5, 0.56], ["N", 0.1667, 0.8333, 0.56], ["N", 0.0, 0.0, 0.56], ["N", 0.1667, 0.3333, 0.56], ["N", 0.3333, 0.6667, 0.56], ["N", 0.3333, 0.1667, 0.56], ["N", 0.5, 0.5, 0.56], ["N", 0.6667, 0.8333, 0.56], ["N", 0.5, 0.0, 0.56], ["N", 0.6667, 0.3333, 0.56], ["N", 0.8333, 0.6667, 0.56], ["N", 0.8333, 0.1667, 0.56], ["Ga", 0.0, 0.5, 0.5159], ["Ga", 0.1667, 0.8333, 0.5159], ["Ga", 0.0, 0.0, 0.5159], ["Ga", 0.1667, 0.3333, 0.5159], ["Ga", 0.3333, 0.6667, 0.5159], ["Ga", 0.3333, 0.1667, 0.5159], ["Ga", 0.5, 0.5, 0.5159], ["Ga", 0.6667, 0.8333, 0.5159], ["Ga", 0.5, 0.0, 0.5159], ["Ga", 0.6667, 0.3333, 0.5159], ["Ga", 0.8333, 0.6667, 0.5159], ["Ga", 0.8333, 0.1667, 0.5159], ["N", 0.1667, 0.6667, 0.5014], ["N", 0.3333, 1.0, 0.5014], ["N", 0.1667, 0.1667, 0.5014], ["N", 0.3333, 0.5, 0.5014], ["N", 0.5, 0.8333, 0.5014], ["N", 0.5, 0.3333, 0.5014], ["N", 0.6667, 0.6667, 0.5014], ["N", 0.8333, 1.0, 0.5014], ["N", 0.6667, 0.1667, 0.5014], ["N", 0.8333, 0.5, 0.5014], ["N", 0.0, 0.8333, 0.5014], ["N", 1.0, 0.3333, 0.5014], ["Ga", 0.1667, 0.6667, 0.4573], ["Ga", 0.3333, 1.0, 0.4573], ["Ga", 0.1667, 0.1667, 0.4573], ["Ga", 0.3333, 0.5, 0.4573], ["Ga", 0.5, 0.8333, 0.4573], ["Ga", 0.5, 0.3333, 0.4573], ["Ga", 0.6667, 0.6667, 0.4573], ["Ga", 0.8333, 1.0, 0.4573], ["Ga", 0.6667, 0.1667, 0.4573], ["Ga", 0.8333, 0.5, 0.4573], ["Ga", 0.0, 0.8333, 0.4573], ["Ga", 1.0, 0.3333, 0.4573], ["N", 0.0, 0.5, 0.4428], ["N", 0.1667, 0.8333, 0.4428], ["N", 0.0, 0.0, 0.4428], ["N", 0.1667, 0.3333, 0.4428], ["N", 0.3333, 0.6667, 0.4428], ["N", 0.3333, 0.1667, 0.4428], ["N", 0.5, 0.5, 0.4428], ["N", 0.6667, 0.8333, 0.4428], ["N", 0.5, 0.0, 0.4428], ["N", 0.6667, 0.3333, 0.4428], ["N", 0.8333, 0.6667, 0.4428], ["N", 0.8333, 0.1667, 0.4428], ["Ga", 0.0, 0.5, 0.3987], ["Ga", 0.1667, 0.8333, 0.3987], ["Ga", 0.0, 0.0, 0.3987], ["Ga", 0.1667, 0.3333, 0.3987], ["Ga", 0.3333, 0.6667, 0.3987], ["Ga", 0.3333, 0.1667, 0.3987], ["Ga", 0.5, 0.5, 0.3987], ["Ga", 0.6667, 0.8333, 0.3987], ["Ga", 0.5, 0.0, 0.3987], ["Ga", 0.6667, 0.3333, 0.3987], ["Ga", 0.8333, 0.6667, 0.3987], ["Ga", 0.8333, 0.1667, 0.3987], ["N", 0.1667, 0.6667, 0.3842], ["N", 0.3333, 1.0, 0.3842], ["N", 0.1667, 0.1667, 0.3842], ["N", 0.3333, 0.5, 0.3842], ["N", 0.5, 0.8333, 0.3842], ["N", 0.5, 0.3333, 0.3842], ["N", 0.6667, 0.6667, 0.3842], ["N", 0.8333, 1.0, 0.3842], ["N", 0.6667, 0.1667, 0.3842], ["N", 0.8333, 0.5, 0.3842], ["N", 0.0, 0.8333, 0.3842], ["N", 1.0, 0.3333, 0.3842], ["H", 0.3333, 1.0, 0.3612], ["H", 0.1667, 0.1667, 0.3612], ["H", 0.3333, 0.5, 0.3612], ["H", 0.5, 0.8333, 0.3612], ["H", 0.6667, 0.6667, 0.3612], ["H", 0.6667, 0.1667, 0.3612], ["H", 0.8333, 0.5, 0.3612], ["H", 0.0, 0.8333, 0.3612], ["H", 1.0, 0.3333, 0.3612], ["Ga", 0.0011, 0.4994, 0.999], ["Ga", 0.1611, 0.8313, 0.002], ["Ga", 0.0001, 0.0003, 0.0007], ["Ga", 0.1641, 0.3299, 0.0021], ["Ga", 0.3296, 0.6633, 0.0006], ["Ga", 0.3337, 0.1653, 0.0004], ["Ga", 0.4968, 0.5005, 0.9984], ["Ga", 0.6679, 0.8322, 0.0022], ["Ga", 0.4982, 0.9981, 0.9995], ["Ga", 0.6629, 0.3312, 0.9981], ["Ga", 0.8271, 0.6652, 0.9992], ["Ga", 0.831, 0.168, 0.9981], ["N", 0.1635, 0.6649, 0.0151], ["N", 0.3327, 0.9981, 0.0145], ["N", 0.168, 0.165, 0.0153], ["N", 0.3315, 0.4986, 0.0148], ["N", 0.4983, 0.832, 0.014], ["N", 0.4998, 0.3348, 0.0135], ["N", 0.663, 0.6641, 0.0152], ["N", 0.8341, 0.0037, 0.0142], ["N", 0.6634, 0.1653, 0.0138], ["N", 0.8316, 0.4986, 0.0124], ["N", 0.9939, 0.8306, 0.015], ["N", 0.9964, 0.3312, 0.0144], ["Ga", 0.1659, 0.6658, 0.0587], ["Ga", 0.3338, 0.0001, 0.0586], ["Ga", 0.1671, 0.1664, 0.0589], ["Ga", 0.3339, 0.5001, 0.0585], ["Ga", 0.4995, 0.8334, 0.0584], ["Ga", 0.5005, 0.3342, 0.0578], ["Ga", 0.6662, 0.6658, 0.0587], ["Ga", 0.834, 0.0015, 0.0583], ["Ga", 0.6664, 0.1667, 0.0579], ["Ga", 0.8331, 0.4998, 0.0575], ["Ga", 0.9986, 0.8327, 0.0587], ["Ga", 0.9989, 0.3329, 0.0583], ["N", 0.0, 0.5, 0.073], ["N", 0.1667, 0.8333, 0.073], ["N", 0.0, 0.0, 0.073], ["N", 0.1667, 0.3333, 0.073], ["N", 0.3333, 0.6667, 0.073], ["N", 0.3333, 0.1667, 0.073], ["N", 0.5, 0.5, 0.073], ["N", 0.6667, 0.8333, 0.073], ["N", 0.5, 0.0, 0.073], ["N", 0.6667, 0.3333, 0.073], ["N", 0.8333, 0.6667, 0.073], ["N", 0.8333, 0.1667, 0.073], ["Ga", 0.0, 0.5, 0.1172], ["Ga", 0.1667, 0.8333, 0.1172], ["Ga", 0.0, 0.0, 0.1172], ["Ga", 0.1667, 0.3333, 0.1172], ["Ga", 0.3333, 0.6667, 0.1172], ["Ga", 0.3333, 0.1667, 0.1172], ["Ga", 0.5, 0.5, 0.1172], ["Ga", 0.6667, 0.8333, 0.1172], ["Ga", 0.5, 0.0, 0.1172], ["Ga", 0.6667, 0.3333, 0.1172], ["Ga", 0.8333, 0.6667, 0.1172], ["Ga", 0.8333, 0.1667, 0.1172], ["N", 0.1667, 0.6667, 0.1316], ["N", 0.3333, 1.0, 0.1316], ["N", 0.1667, 0.1667, 0.1316], ["N", 0.3333, 0.5, 0.1316], ["N", 0.5, 0.8333, 0.1316], ["N", 0.5, 0.3333, 0.1316], ["N", 0.6667, 0.6667, 0.1316], ["N", 0.8333, 1.0, 0.1316], ["N", 0.6667, 0.1667, 0.1316], ["N", 0.8333, 0.5, 0.1316], ["N", 0.0, 0.8333, 0.1316], ["N", 1.0, 0.3333, 0.1316], ["Ga", 0.1667, 0.6667, 0.1758], ["Ga", 0.3333, 1.0, 0.1758], ["Ga", 0.1667, 0.1667, 0.1758], ["Ga", 0.3333, 0.5, 0.1758], ["Ga", 0.5, 0.8333, 0.1758], ["Ga", 0.5, 0.3333, 0.1758], ["Ga", 0.6667, 0.6667, 0.1758], ["Ga", 0.8333, 1.0, 0.1758], ["Ga", 0.6667, 0.1667, 0.1758], ["Ga", 0.8333, 0.5, 0.1758], ["Ga", 0.0, 0.8333, 0.1758], ["Ga", 1.0, 0.3333, 0.1758], ["N", 0.0, 0.5, 0.1902], ["N", 0.1667, 0.8333, 0.1902], ["N", 0.0, 0.0, 0.1902], ["N", 0.1667, 0.3333, 0.1902], ["N", 0.3333, 0.6667, 0.1902], ["N", 0.3333, 0.1667, 0.1902], ["N", 0.5, 0.5, 0.1902], ["N", 0.6667, 0.8333, 0.1902], ["N", 0.5, 0.0, 0.1902], ["N", 0.6667, 0.3333, 0.1902], ["N", 0.8333, 0.6667, 0.1902], ["N", 0.8333, 0.1667, 0.1902], ["Ga", 0.0, 0.5, 0.2344], ["Ga", 0.1667, 0.8333, 0.2344], ["Ga", 0.0, 0.0, 0.2344], ["Ga", 0.1667, 0.3333, 0.2344], ["Ga", 0.3333, 0.6667, 0.2344], ["Ga", 0.3333, 0.1667, 0.2344], ["Ga", 0.5, 0.5, 0.2344], ["Ga", 0.6667, 0.8333, 0.2344], ["Ga", 0.5, 0.0, 0.2344], ["Ga", 0.6667, 0.3333, 0.2344], ["Ga", 0.8333, 0.6667, 0.2344], ["Ga", 0.8333, 0.1667, 0.2344], ["N", 0.1667, 0.6667, 0.2488], ["N", 0.3333, 1.0, 0.2488], ["N", 0.1667, 0.1667, 0.2488], ["N", 0.3333, 0.5, 0.2488], ["N", 0.5, 0.8333, 0.2488], ["N", 0.5, 0.3333, 0.2488], ["N", 0.6667, 0.6667, 0.2488], ["N", 0.8333, 1.0, 0.2488], ["N", 0.6667, 0.1667, 0.2488], ["N", 0.8333, 0.5, 0.2488], ["N", 0.0, 0.8333, 0.2488], ["N", 1.0, 0.3333, 0.2488], ["H", 0.3333, 1.0, 0.2719], ["H", 0.1667, 0.1667, 0.2719], ["H", 0.3333, 0.5, 0.2719], ["H", 0.5, 0.8333, 0.2719], ["H", 0.6667, 0.6667, 0.2719], ["H", 0.6667, 0.1667, 0.2719], ["H", 0.8333, 0.5, 0.2719], ["H", 0.0, 0.8333, 0.2719], ["H", 1.0, 0.3333, 0.2719], ["Sc", 0.9856, 0.8321, 0.9356], ["Sc", 0.4908, 0.1574, 0.9319], ["O", 0.7128, 0.3599, 0.6752], ["O", 0.1526, 0.8362, 0.6755], ["Sc", 0.1748, 0.4741, 0.9352], ["O", 0.487, 0.4903, 0.6719], ["O", 0.6559, 0.3114, 0.9559], ["O", 0.9454, 0.2714, 0.7304], ["Sc", 0.6717, 0.9806, 0.9358], ["Sc", 0.1195, 0.3732, 0.7578], ["Sc", 0.4396, 0.8207, 0.8783], ["O", 0.587, 0.5078, 0.8958], ["Sc", 0.7719, 0.1782, 0.7616], ["Hf", 0.2226, 0.9783, 0.8804], ["Sc", 0.3975, 0.9598, 0.7633], ["O", 0.2281, 0.3499, 0.9042], ["O", 0.3505, 0.1041, 0.7337], ["O", 0.5769, 0.0632, 0.7893], ["Sc", 0.9753, 0.8419, 0.6966], ["O", 0.8269, 0.0379, 0.7837], ["O", 0.4645, 0.2467, 0.79], ["O", 0.0811, 0.021, 0.9031], ["O", 0.5822, 0.0059, 0.85], ["O", 0.7451, 0.3124, 0.8388], ["Hf", 0.767, 0.8861, 0.7495], ["O", 0.3527, 0.1814, 0.9001], ["O", 0.0125, 0.3954, 0.8996], ["O", 0.8689, 0.5198, 0.9], ["O", 0.0304, 0.5023, 0.6752], ["O", 0.3026, 0.6549, 0.9594], ["O", 0.0059, 0.4778, 0.9572], ["O", 0.2002, 0.2536, 0.7341], ["Sc", 0.9598, 0.6896, 0.7564], ["O", 0.8062, 0.7286, 0.731], ["O", 0.2472, 0.6523, 0.9018], ["O", 0.3935, 0.7798, 0.7842], ["O", 0.8618, 0.2016, 0.6761], ["O", 0.1434, 0.154, 0.7929], ["O", 0.3408, 0.1624, 0.9583], ["Sc", 0.6022, 0.3869, 0.7607], ["O", 0.9502, 0.1569, 0.8485], ["Sc", 0.3586, 0.3453, 0.8075], ["Hf", 0.9015, 0.4732, 0.8112], ["Hf", 0.3957, 0.3626, 0.882], ["O", 0.967, 0.008, 0.7324], ["O", 0.5098, 0.3323, 0.8487], ["O", 0.9323, 0.3454, 0.786], ["Sc", 0.5134, 0.1617, 0.8251], ["O", 0.2662, 0.4801, 0.7924], ["O", 0.4905, 0.9874, 0.9559], ["Sc", 0.1819, 0.1723, 0.9368], ["Sc", 0.888, 0.9457, 0.8794], ["O", 0.7728, 0.8643, 0.8363], ["O", 0.6794, 0.9922, 0.731], ["Sc", 0.437, 0.623, 0.7661], ["O", 0.3477, 0.6973, 0.6762], ["O", 0.5295, 0.452, 0.7267], ["O", 0.3226, 0.0381, 0.8405], ["O", 0.4999, 0.9996, 0.6743], ["Sc", 0.736, 0.678, 0.8092], ["Sc", 0.8355, 0.3504, 0.9327], ["Hf", 0.9549, 0.0252, 0.815], ["Sc", 0.7554, 0.1572, 0.8678], ["O", 0.5497, 0.7871, 0.909], ["O", 0.1633, 0.3194, 0.9608], ["O", 0.3824, 0.9556, 0.9018], ["O", 0.8125, 0.6817, 0.9578], ["O", 0.996, 0.0053, 0.6735], ["O", 0.1799, 0.3117, 0.6756], ["O", 0.7118, 0.3, 0.74], ["Sc", 0.1013, 0.3405, 0.8661], ["O", 0.4264, 0.7249, 0.8393], ["O", 0.8156, 0.6763, 0.6738], ["O", 0.359, 0.8533, 0.7232], ["O", 0.3406, 0.1664, 0.674], ["O", 0.559, 0.7209, 0.7276], ["O", 0.8209, 0.7877, 0.9057], ["Sc", 0.58, 0.8873, 0.8128], ["O", 0.6374, 0.7716, 0.7842], ["O", 0.9303, 0.8392, 0.7904], ["O", 0.7889, 0.5334, 0.782], ["O", 0.0254, 0.0069, 0.9597], ["Hf", 0.8565, 0.3696, 0.7021], ["O", 0.5053, 0.5266, 0.9576], ["Sc", 0.3493, 0.323, 0.6991], ["O", 0.0648, 0.4923, 0.8427], ["Hf", 0.1653, 0.0603, 0.7534], ["O", 0.6714, 0.2446, 0.8977], ["O", 0.6482, 0.8042, 0.6743], ["O", 0.2825, 0.3679, 0.8471], ["Hf", 0.7069, 0.4375, 0.8719], ["O", 0.1865, 0.7664, 0.8503], ["Hf", 0.5234, 0.8577, 0.6991], ["Sc", 0.2479, 0.6433, 0.8158], ["O", 0.2362, 0.9556, 0.7826], ["O", 0.529, 0.5133, 0.7904], ["Hf", 0.6426, 0.6753, 0.9316], ["O", 0.1029, 0.7905, 0.9037], ["O", 0.7898, 0.0459, 0.8979], ["O", 0.8061, 0.167, 0.9561], ["O", 0.0972, 0.8663, 0.7325], ["Hf", 0.0667, 0.6103, 0.8824], ["Sc", 0.2882, 0.8071, 0.937], ["Sc", 0.1268, 0.8593, 0.8182], ["O", 0.9776, 0.5653, 0.7268], ["Hf", 0.6391, 0.6258, 0.6992], ["O", 0.0493, 0.9501, 0.8468], ["Sc", 0.0079, 0.1699, 0.6992], ["Sc", 0.1792, 0.6416, 0.7056], ["O", 0.0672, 0.6612, 0.7955], ["Sc", 0.3289, 0.9972, 0.6952], ["O", 0.6813, 0.8396, 0.9605], ["O", 0.2431, 0.546, 0.7358], ["O", 0.1489, 0.8256, 0.9607], ["O", 0.8189, 0.5848, 0.8407]]}, "definitions": "The barrier for holes is the channel's valence edge less the insulator's, and that for electrons is the insulator's conduction edge less the channel's. By our own rule, the glass's valence edge passes over one filled level for every 20 anions, which in oxides usually puts it 0.2 to 0.7 eV under the highest, and with nitrogen can put it further. Its conduction edge passes over up to as many empty levels that are spread over fewer than ten atoms.", "run_times": ["r²SCAN and HSE06 on the channel's crystal (4 atoms): 11 s on 16 vCPUs (Intel Xeon).", "melt, quench and vibrations of the glass with PET-MAD, 6 runs (106 atoms): 2,144 to 2,496 s each on 4 vCPUs (AMD EPYC).", "r²SCAN relaxation of the glass in the DFT code, 6 runs (106 atoms): 123 to 432 s each on 16 vCPUs (AMD EPYC).", "levels of the glass in the DFT code, once with HSE06 and twice with dielectric-dependent PBE0, 6 runs (106 atoms): 331 to 593 s each on 16 vCPUs (AMD EPYC).", "melt and quench of the insulator on the channel with PET-MAD, 10 runs (283 atoms): 889 to 1,781 s each on 16 vCPUs (AMD EPYC, Intel Xeon).", "r²SCAN relaxation of the stack in the DFT code, 10 runs (373 atoms): 397 to 949 s each on 16 vCPUs (AMD EPYC, Intel Xeon)."]}